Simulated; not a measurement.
{"formula": "TlBa2YCu2O7", "space_group": "P4/mmm", "property": "vacancy", "of": {"defect": "Tl vacancy", "charge": 0}, "method": {"name": "r²SCAN supercell, relaxed in a fixed cell", "program": "dft", "known_error": "In 25 pure metals the vacancy's energy was 0.3 eV from the measured one on average and up to 1.1 eV off, and five vacancies other than O's in compounds with a gap were 0.2 to 1.1 eV too low; no alloy or metallic compound was checked, and of magnetic compounds only two oxides, whose O vacancies were 0.3 and 0.9 eV too high."}, "notes": ["It is in an antiferromagnetic supercell of 104 atoms that repeats every 10.9 Å.", "In the compound the chemical potential of Tl is at most its element's, and wherever it is lower, the vacancy costs less by as much.", "Only the neutral defect was calculated, though in a crystal with a gap a charged one may cost less.", "The values leave out spin–orbit coupling.", "The remaining notes are on the crystal's structure and ground state.", "r²SCAN can choose the wrong magnetic order, or give one to a crystal that really has none."], "caution": "Some of these results are doubtful; see the notes after them.", "values": {"formation_energy_with_its_atom_put_in_its_element_eV": 2.28, "the_same_with_no_atom_moved_eV": 5.89, "element_as": "hcp Tl (space group P6_3/mmc)", "change_of_net_moment_muB": null}, "structure": {"cell": {"a": 3.842, "c": 12.591}, "sites": [["Tl", "1a", 0, 0, 0], ["Ba", "2h", 0.5, 0.5, 0.207], ["Y", "1d", 0.5, 0.5, 0.5], ["Cu", "2g", 0, 0, 0.3737], ["O", "1c", 0.5, 0.5, 0], ["O", "2g", 0, 0, 0.1649], ["O", "4i", 0, 0.5, 0.3865]], "relaxed_in": "r²SCAN", "starting_structure": "a calculated one from the Materials Project"}, "ground_state": {"method": "r²SCAN", "program": "dft", "energy_above_hull_meV_per_atom": 0, "magnetic_order": "antiferromagnetic"}, "notes_on_the_results": {"notes": ["Another defect let the crystal relax to a form that is 11 meV per atom lower, so the crystal is unstable at 0 K, and these numbers are for the undistorted form.", "Relaxing moves the nearest atoms: 2 O by 0.51 Å outwards. The distances that shorten by 0.4 Å or more, to under 3.6 Å, are 2 Cu–O from 2.63 to 1.91 Å, 4 O–Tl from 2.72 to 2.07 Å and 4 Cu–O from 2.63 to 2.13 Å. Further out, 4 O move by 0.6 Å.", "It has a net moment of 0.60 μB. This cell's electrons don't divide between the spins in whole numbers, as a lone defect's would, so its moment is unsure. The crystal's gap in r²SCAN is 0.41 eV, and the vacancy leaves 0.4 electrons in it, about 0.2 eV above the valence band, and 1.0 empty states in it, about 0.2 eV above the valence band (from −0.4 to 0.3 eV in this cell).", "Many real oxides, nitrides and halides trap a hole on one or two anions beside a cation's vacancy, and a functional without exact exchange tends to spread it. So such a vacancy's empty levels may lie much deeper in the gap, and nothing here shows that it is a shallow acceptor.", "A learned potential (PET-OMat) finds the crystal itself ready to distort, which may be its own error, so DFT started from the undistorted crystal. Other minima weren't looked for, and one may be lower.", "The remaining notes are on the crystal's structure and ground state.", "Without a U, the gap in r²SCAN of a compound with moments on an open d shell can be several times too narrow."]}, "run_times": {"this_property": ["The learned potential PET-OMat, relaxations of a supercell with a vacancy (103 atoms, 1 defect position): 68 s on 16 vCPUs (AMD EPYC).", "r²SCAN relaxation in a fixed cell, 2 runs (8 k-points, spin-polarised): 2.2 min (104 atoms, 7 steps) and 4.3 min (103 atoms, 11 steps) on 16 vCPUs (Intel Xeon).", "r²SCAN single point, 5 runs (spin-polarised): from 39 s (26 atoms, 144 k-points) to 2.7 min (103 atoms, 36 k-points) on 16 vCPUs (Intel Xeon), summing to 6.6 min.", "r²SCAN single point (26 atoms, 32 k-points, spin-polarised): 19 s on 4 vCPUs (AMD EPYC).", "Together these used 3.8 vCPU-hours.", "Its runs, timed or not, include those on the perfect crystal, but not any shared ones behind its element's energy."]}}